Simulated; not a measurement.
{"formula": "NaMnZr2F11", "space_group": "C2/m", "property": "refractive index and optical absorption", "method": {"name": "r²SCAN+U by independent particles, moved to HSE06's gap, without excitons, local fields, phonons or spin–orbit coupling", "program": "dft", "known_error": "We have no test on magnets, and in our tests on 54 other crystals with direct gaps over 1.2 eV, it missed the refractive index measured below the gap by 3% on average."}, "notes": ["In a magnet one shift for all transitions is crude, and those within an ion's own shell, which colour many such crystals, are missing.", "The onsets share the error of HSE06's gap. We have no test on such salts of divalent manganese, and in our tests on ten ionic halides without moments, to which it gave 4 to 6 eV, HSE06 was 1.1 to 2.6 eV narrower than the measured band gap.", "The remaining notes are on the crystal's structure and ground state.", "In our tests on five chlorides and bromides, the gap in r²SCAN with a U was up to 1.5 eV too narrow. We have tested no fluoride, whose gap may be several eV too narrow.", "r²SCAN+U can choose the wrong magnetic order, or give one to a crystal that really has none."], "caution": "The crystal's structure or ground state is in some doubt; see the notes after the results.", "structure": {"cell": {"a": 9.239, "b": 6.816, "c": 7.831, "beta": 116.27}, "sites": [["Na", "2a", 0, 0, 0], ["Mn", "2c", 0, 0, 0.5], ["Zr", "4i", 0.4983, 0, 0.7676], ["F", "2d", 0, 0.5, 0.5], ["F", "4g", 0, 0.3302, 0], ["F", "4i", 0.2544, 0, 0.6506], ["F", "4i", 0.2654, 0, 0.1063], ["F", "8j", 0.0118, 0.209, 0.3057]], "relaxed_in": "r²SCAN+U (U = 1.7 eV on Mn)", "starting_structure": "a measured one from the Crystallography Open Database"}, "values": {"refractive_index_at_long_wavelengths": 1.48, "electronic_permittivity": 2.18, "refractive_index_at_589_nm": 1.49, "refractive_index_at_589_nm_by_polarisation": {"along c": 1.47, "along b": 1.49, "perpendicular to the bc plane": 1.5}, "birefringence_at_long_wavelengths": 0.029, "birefringence_at_589_nm": 0.031, "abbe_number": 69, "onset_of_direct_absorption_at_1_per_μm_eV": 6.03, "onset_above_band_gap_eV": 0.45, "onset_of_direct_absorption_at_10_per_μm_eV": 7.18, "direct_absorption_at_589_nm_per_μm": 0, "efficiency_of_an_ideal_solar_cell_0.5_μm_thick_by_direct_absorption_percent": 0.0}, "ground_state": {"method": "r²SCAN+U", "program": "dft", "energy_above_hull_meV_per_atom": 1, "magnetic_order": "antiferromagnetic", "kind_of_order_is_decided_in_this_method": false}, "notes_on_the_results": {"notes": ["Every transition is moved up by 1.21 eV, which makes the least direct gap 5.59 eV, as in HSE06. That is also its band gap, to within 0.02 eV.", "The transition across r²SCAN+U's least direct gap is forbidden or nearly so: its Kane energy 2|p|²/m is under 0.01 eV. No transition at that point up to 3.0 eV higher has a mean Kane energy of 1 eV.", "Direct absorption that is under 1 per μm, but can still matter in a thick piece, begins at the least direct gap of 5.59 eV.", "Some polarisation reaches 1 per μm at 5.63 eV, and each has done so by 6.70 eV. But they don't all reach it at once until 6.91 eV.", "Up to 13 eV, the mean ε₂, smoothed, has 5 peaks, of which the lowest in energy and the most prominent are 0.37 at 7.3 eV, 2.9 at 9.4 eV, 2.3 at 12.1 eV and 2.4 at 12.7 eV.", "The remaining notes are on the crystal's structure and ground state.", "The magnetic order is undecided, since the lowest states are too close to rank with confidence.", "The gap depends on the order: in r²SCAN+U and on the same k-points, another state, with a net moment of 5.0 μB per formula unit, has a gap that is 0.13 eV narrower."]}, "run_times": {"this_property": ["HSE06 single point with band energies (30 atoms, 12 k-points, bands at 9 k-points, spin-polarised): 86 s on 16 vCPUs (AMD EPYC).", "r²SCAN+U single point with independent-particle optics, 2 runs (30 atoms, 96 k-points, spin-polarised): 1.9 min (1 k-point for the optics, 83 empty bands) and 78 min (123 empty bands) on 16 vCPUs (AMD EPYC).", "Together these used 22 vCPU-hours."]}}